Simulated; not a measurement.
{"formula": "Zn3PBr2Cl", "space_group": "Pm", "property": "refractive index and optical absorption", "method": {"name": "r²SCAN+rVV10 by independent particles, moved to HSE06's gap, without excitons, local fields, phonons or spin–orbit coupling", "program": "dft", "known_error": "In our tests on 54 crystals with direct gaps over 1.2 eV, it missed the refractive index measured below the gap by 3% on average, while Abbe numbers were about a quarter too high, and absorption near the edge was often only half the measured."}, "notes": ["The onsets share the error of HSE06's gap. In our tests on 150 semiconductors to which it gave 1 to 4 eV, HSE06 missed the measured gap by 0.3 eV on average, and was up to about 1 eV too narrow in ionic ones.", "The remaining notes are on the crystal's structure and ground state.", "The gap in r²SCAN+rVV10 is typically 20 to 30% too narrow, by our tests."], "values": {"refractive_index_at_long_wavelengths": 2.11, "electronic_permittivity": 4.44, "refractive_index_at_589_nm": 2.19, "refractive_index_at_589_nm_by_polarisation": {"at 17° from a": 2.17, "at 16° from c": 2.19, "along b": 2.22}, "birefringence_at_long_wavelengths": 0.04, "birefringence_at_589_nm": 0.052, "abbe_number": 16, "onset_of_direct_absorption_at_1_per_μm_eV": 3.33, "onset_above_band_gap_eV": 0.5, "onset_of_direct_absorption_at_10_per_μm_eV": 4.32, "direct_absorption_at_589_nm_per_μm": 0, "efficiency_of_an_ideal_solar_cell_0.5_μm_thick_by_direct_absorption_percent": 3.2}, "structure": {"cell": {"a": 6.469, "b": 3.983, "c": 6.819, "beta": 91.1}, "sites": [["Zn", "1a", 0, 0, 0], ["Zn", "1a", 0.4886, 0, 0.737], ["Zn", "1b", 0.0393, 0.5, 0.5706], ["P", "1a", 0.1397, 0, 0.6987], ["Br", "1b", 0.1242, 0.5, 0.2018], ["Br", "1b", 0.639, 0.5, 0.5498], ["Cl", "1a", 0.6482, 0, 0.04]], "relaxed_in": "r²SCAN+rVV10", "starting_structure": "a calculated one, made by putting other elements into a structure from the Materials Project or the Crystallography Open Database and relaxing it with the learned potential PET-OMat"}, "ground_state": {"method": "r²SCAN+rVV10", "program": "dft", "energy_above_hull_meV_per_atom": 0, "magnetic_order": "none"}, "notes_on_the_results": {"notes": ["Every transition is moved up by 0.62 eV, which makes the least direct gap 2.83 eV, as in HSE06. That is also its band gap.", "The transition across r²SCAN+rVV10's least direct gap, at Γ, is weak: its Kane energy 2|p|²/m is 0.97 eV, as a mean over polarisations. The first transition at that point whose mean Kane energy is 1 eV or more lies 0.48 eV higher.", "Direct absorption that is under 1 per μm, but can still matter in a thick piece, begins at the least direct gap of 2.83 eV.", "Some polarisation reaches 1 per μm at 2.92 eV, and at 3.74 eV all of them do, a spread of 0.82 eV. The first polarisation lies along b and the last at 17° from a, 90° apart.", "Up to 10 eV, the mean ε₂, smoothed by 0.1 eV, has peaks of 6.8 at 5.7 eV and 5.9 at 7.4 eV.", "Sunlight (AM1.5G) offers 2.9 mA/cm² above the band gap of 2.83 eV, of which a film 500 nm thick on a mirror, with no reflection at its front, absorbs 1.4. With only the radiative loss of a perfect absorber with that gap, a film's efficiency would be 3.2%."]}, "run_times": {"this_property": ["HSE06 single point with band energies (7 atoms, 54 k-points, bands at 3 k-points): 15 s on 16 vCPUs (AMD EPYC).", "r²SCAN+rVV10 single point with independent-particle optics (7 atoms, 90 k-points, 45-point k-mesh for the optics, 64 bands, k·p interpolation between the k-points): 37 s on 4 vCPUs (Intel Xeon).", "r²SCAN+rVV10 single point with independent-particle optics (7 atoms, 90 k-points, 1 k-point for the optics, 13 empty bands): 31 s on 4 vCPUs (Intel Xeon).", "Together these used 8.5 vCPU-minutes."]}}